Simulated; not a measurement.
{"material": "CoAl on O-terminated diamond(110)", "family": "contacts to diamond", "design": {"semiconductor": "diamond", "face": "(110)", "contact": "CoAl", "termination": "O"}, "name": "CoAl on O-terminated diamond(110)", "semiconductor": "diamond", "semiconductor_face": "(110)", "contact": "CoAl", "contact_structure": "CsCl type", "contact_space_group": "Pm-3m", "spin": "none, so any magnetic order is left out", "terminating_element": "O", "segregated_element": null, "method": "Periodic cells of alternating semiconductor and contact, each with two interfaces and its own orientation of the contact, which takes the strain. The learned potential PET-MAD chose each cell's endings and arrangement. Our DFT code then relaxed all but the semiconductor's middle in r²SCAN (PAW, 480 eV). A barrier joins r²SCAN's Fermi level to the bulk's HSE06 band edges through the electrostatic potential in that middle, with spin–orbit coupling in the valence edge. It and the interface energy are means of the cell's two interfaces. The interface energy is against the bulk semiconductor and the strained contact, whose strain energy is the learned potential's, at the chemical potentials given, which are in the middle of any range that is left free, and against the pure element for any added atoms. That with no reservoir has each cell at the potentials that favour it least, of those that the two crystals allow. A relaxation has settled once its forces are under 0.12 eV/Å and the next step promises under 0.03 eV, or once they are under 0.35 eV/Å and two steps have gained under 0.03 eV.", "check_against_measurements": {"summary": "This method failed its comparison with measurements on such contacts. Against published hole barriers of 38 contacts on bare or terminated diamond, it was 0.62 eV off (root mean square), and 0.31 eV too high on average. The difference between two contacts or terminations was 0.66 eV off, which ties with the 0.67 eV of predicting none. Compounds and interface energies are unchecked. That comparison came before terminated faces were made to keep their order, and a rerun of most of those cases was no better. The calculated gap is 5.30 eV, against a measured 5.47 (as quoted by Baumann and Nemanich, Journal of Applied Physics 83, 2072, 1998). So these values are this method's, and aren't known to be a real contact's.", "properties": {}}, "notes": ["with one cell, the barrier is that of the arrangement found, and another search could give a different one", "the interface energy includes the added atoms' binding, against their own gas or crystal, so it can be negative", "every interface is clean and at 0 K; the search lets the outer 3 to 4 Å of each crystal mix, which for a reactive metal can take up most or all of the contact, as that may be only 11 Å thick", "the search is short and can miss the lowest arrangement, and the barriers have no image lowering or band bending", "the k-mesh is shifted to leave out the zone's centre, so states at a band's very edge aren't sampled; a negative barrier means that the Fermi level lies in the band, and its size is rough", "VASP supplied the band edges' small steps from the k-mesh to the true extrema, and the spin–orbit shift", "each face has one terminating atom for each of its outer atoms, and the search favoured arrangements that keep that layer on it under the contact"], "caution": "Some of these results are doubtful; see the notes after them.", "electron_barrier_eV": 2.9, "hole_barrier_eV": 2.39, "hse06_band_gap_eV": 5.3, "interface_energy_J_per_m2": -3.77, "interface_energy_with_no_reservoir_J_per_m2": -3.19, "values_are": "means over the cells", "cells_without_a_result": 0, "barrier_standard_error_eV": 0.52, "barrier_standard_error_is": "from the 0.52 eV by which such a contact's cells usually scatter", "chemical_potentials_against_the_elements_eV": {"C": 0.0, "Co": -0.54, "Al": -0.54}, "cells": [{"contact_face": "(100)", "contact_strains_percent": [-0.3, -6.0], "area_angstrom2": 44.8, "formula": "C150Al30Co24O20", "electron_barrier_eV": 2.9, "hole_barrier_eV": 2.39, "interface_energy_J_per_m2": -3.77, "rough_electron_barriers_at_the_semiconductors_upper_and_lower_faces_from_the_field_in_its_middle_eV": [2.61, 3.19], "k_mesh": [4, 4, 1], "largest_force_eV_per_angstrom": 0.202, "relaxation_settled": true, "thickest_mixed_layer_angstrom": 0.0, "contact_atoms": 54, "contact_atoms_over_3.6_angstrom_from_the_semiconductors": 42, "structure_from_the_learned_potential": {"lattice_angstrom": [[-5.035, 3.561, 0.0], [-2.518, -7.121, 0.0], [2.539, -0.497, 35.142]], "species": ["Al", "Al", "Al", "Al", "Al", "Al", "Co", "Co", "Co", "Co", "Co", "Co", "Al", "O", "Al", "Al", "Al", "Al", "Al", "O", "O", "O", "O", "O", "O", "O", "O", "O", "C", "C", "C", "C", "C", "C", "C", "C", "C", "C", "C", "C", "C", "C", "C", "C", "C", "C", "C", "C", "C", "C", "C", "C", "C", "C", "C", "C", "C", "C", "C", "C", "C", "C", "C", "C", "C", "C", "C", "C", "C", "C", "C", "C", "C", "C", "C", "C", "C", "C", "C", "C", "C", "C", "C", "C", "C", "C", "C", "C", "C", "C", "C", "C", "C", "C", "C", "C", "C", "C", "C", "C", "C", "C", "C", "C", "C", "C", "C", "C", "C", "C", "C", "C", "C", "C", "C", "C", "C", "C", "C", "C", "C", "C", "C", "C", "C", "C", "C", "C", "C", "C", "C", "C", "C", "C", "C", "C", "C", "C", "C", "C", "C", "C", "C", "C", "C", "C", "C", "C", "C", "C", "C", "C", "C", "C", "C", "C", "C", "C", "C", "C", "C", "C", "C", "C", "C", "C", "C", "C", "C", "C", "C", "C", "C", "C", "C", "C", "C", "C", "O", "O", "O", "O", "O", "O", "O", "O", "O", "Al", "Al", "Al", "Al", "Al", "O", "Al", "Co", "Co", "Co", "Co", "Co", "Co", "Al", "Al", "Al", "Al", "Al", "Al", "Co", "Co", "Co", "Co", "Co", "Co", "Al", "Al", "Al", "Al", "Al", "Al", "Co", "Co", "Co", "Co", "Co", "Co"], "cartesian_positions_angstrom": [[-4.455, -3.061, -15.273], [-5.768, -0.668, -15.267], [-1.971, -1.887, -15.194], [-3.256, -5.445, -15.225], [-4.512, 2.822, -15.244], [-3.212, 0.49, -15.229], [-6.361, -2.484, -14.028], [-3.849, -1.239, -13.828], [-2.67, -3.628, -13.746], [-5.107, -4.83, -13.838], [-1.319, -0.125, -13.702], [-5.1, 1.034, -13.786], [-2.794, -5.755, -11.972], [-5.971, -2.33, -12.256], [-2.559, -1.85, -11.949], [-4.653, -3.495, -11.792], [-5.797, -0.491, -12.062], [-3.002, 0.694, -12.057], [-5.097, 2.32, -11.904], [-1.191, -2.205, -10.804], [-3.591, -2.539, -10.623], [-4.198, -5.289, -10.946], [-3.86, 1.64, -10.804], [-4.891, -0.492, -10.624], [-2.578, -0.397, -10.712], [-2.189, -4.345, -10.908], [-2.718, -7.128, -10.589], [-5.617, -3.19, -10.103], [-3.894, -5.136, -9.543], [-4.969, -1.023, -9.42], [-1.251, -1.73, -9.465], [-2.409, -4.644, -9.58], [-3.72, -1.874, -9.386], [-2.536, -0.921, -9.444], [-3.841, 1.934, -9.445], [-5.104, 2.796, -9.39], [-5.173, -4.267, -9.243], [-6.138, -1.981, -9.281], [-1.233, -2.701, -8.248], [-3.802, 0.9, -8.245], [-5.02, -0.021, -8.209], [-3.84, -6.191, -8.229], [-2.541, 0.025, -8.238], [-2.452, -3.608, -8.244], [-3.731, -2.741, -8.157], [-2.566, -7.056, -8.15], [-6.292, -2.684, -8.023], [-5.047, -3.545, -8.002], [-1.265, -1.784, -6.953], [-3.798, 1.788, -6.934], [-2.521, -0.883, -6.942], [-5.066, 2.678, -6.927], [-3.79, -5.332, -6.932], [-2.507, -4.461, -6.938], [-5.025, -0.899, -6.926], [-3.754, -1.789, -6.924], [-5.036, -4.461, -6.849], [-6.297, -1.769, -6.854], [-1.257, -2.67, -5.681], [-3.783, 0.895, -5.677], [-2.519, 0.008, -5.678], [-3.771, -2.677, -5.656], [-5.027, -0.003, -5.674], [-0.003, -0.004, -5.652], [-3.775, -6.237, -5.672], [-2.512, -3.559, -5.675], [-6.296, -2.667, -5.62], [-5.043, -3.564, -5.621], [-1.266, -1.783, -4.411], [-3.773, -1.776, -4.41], [-3.78, 1.78, -4.404], [-5.044, 2.664, -4.4], [-6.286, -1.777, -4.39], [-5.03, -0.885, -4.403], [-2.52, -0.885, -4.414], [-5.036, -4.45, -4.389], [-3.777, -5.339, -4.405], [-2.512, -4.456, -4.406], [-2.518, 0.0, -3.147], [-3.777, -2.67, -3.147], [-5.036, -3.561, -3.147], [-3.777, 0.89, -3.147], [0.0, 0.0, -3.147], [-1.259, -2.67, -3.147], [-2.518, -3.561, -3.147], [-1.259, 0.89, -3.147], [-5.036, 0.0, -3.147], [-6.294, -2.67, -3.147], [-3.777, -5.341, -1.888], [-2.518, -0.89, -1.888], [-3.777, -1.78, -1.888], [-5.036, -4.451, -1.888], [-6.294, -1.78, -1.888], [-5.036, 2.67, -1.888], [-1.259, -1.78, -1.888], [-2.518, -4.451, -1.888], [-3.777, 1.78, -1.888], [-5.036, -0.89, -1.888], [-2.518, -3.561, -0.629], [-1.259, 0.89, -0.629], [-2.518, 0.0, -0.629], [-3.777, -2.67, -0.629], [-5.036, 0.0, -0.629], [-6.294, -2.67, -0.629], [0.0, 0.0, -0.629], [-1.259, -2.67, -0.629], [-5.036, -3.561, -0.629], [-3.777, 0.89, -0.629], [-1.259, -1.78, 0.629], [-2.518, -4.451, 0.629], [-3.777, -5.341, 0.629], [-2.518, -0.89, 0.629], [-3.777, 1.78, 0.629], [-5.036, -0.89, 0.629], [-6.294, -1.78, 0.629], [-5.036, 2.67, 0.629], [-3.777, -1.78, 0.629], [-5.036, -4.451, 0.629], [0.0, 0.0, 1.888], [-1.259, -2.67, 1.888], [-2.518, -3.561, 1.888], [-1.259, 0.89, 1.888], [-5.036, -3.561, 1.888], [-3.777, 0.89, 1.888], [-5.036, 0.0, 1.888], [-6.294, -2.67, 1.888], [-2.518, 0.0, 1.888], [-3.777, -2.67, 1.888], [-6.294, -1.78, 3.147], [-5.036, 2.67, 3.147], [-1.259, -1.78, 3.147], [-2.518, -4.451, 3.147], [-3.777, -1.78, 3.147], [-5.036, -4.451, 3.147], [-3.777, 1.78, 3.147], [-5.036, -0.89, 3.147], [-3.777, -5.341, 3.147], [-2.518, -0.89, 3.147], [-1.257, -2.667, 4.38], [-2.528, -3.564, 4.362], [-5.037, 0.004, 4.397], [-3.783, -2.668, 4.39], [-5.041, -3.561, 4.41], [-3.768, 0.891, 4.415], [-1.266, 0.891, 4.42], [-6.294, -2.679, 4.416], [-2.51, 0.002, 4.422], [-7.547, -3.557, 4.425], [-2.532, -4.461, 5.591], [-1.249, -1.768, 5.617], [-3.786, -1.765, 5.639], [-5.038, -0.902, 5.647], [-5.043, -4.437, 5.688], [-6.314, -1.776, 5.67], [-3.792, -5.35, 5.69], [-3.756, 1.777, 5.688], [-2.507, -0.899, 5.681], [-5.024, 2.674, 5.692], [-2.556, -3.549, 6.737], [-1.238, -2.693, 6.775], [-3.782, -2.654, 6.839], [-5.027, -0.005, 6.861], [-5.07, -3.492, 6.974], [-3.744, 0.839, 6.953], [-1.271, 0.874, 7.009], [-6.337, -2.612, 7.015], [-2.478, -0.048, 6.998], [0.002, 0.015, 7.012], [-2.722, -4.297, 7.982], [-1.079, -1.935, 8.039], [-3.722, 1.737, 8.182], [-3.855, -5.251, 8.201], [-5.099, -4.398, 8.207], [-3.432, -2.07, 8.175], [-5.343, -0.624, 8.191], [-4.972, 2.558, 8.214], [-6.517, -1.499, 8.244], [-2.31, -1.133, 8.288], [-4.426, -1.402, 8.892], [-2.986, -3.236, 8.878], [-5.795, 0.537, 8.995], [-3.6, 1.014, 9.336], [-5.174, -3.755, 9.464], [-3.77, -5.701, 9.519], [-4.979, 2.926, 9.558], [-6.573, -1.637, 9.663], [-2.293, -0.896, 9.68], [-1.047, 0.04, 10.723], [-1.723, -3.633, 10.766], [-4.412, 1.422, 10.877], [-4.423, -4.687, 10.903], [-5.871, -2.623, 10.925], [-3.433, -3.058, 11.01], [-3.328, -1.215, 11.13], [-5.14, -0.584, 12.439], [-2.574, 0.618, 12.511], [-1.258, -1.772, 12.547], [-6.324, -4.165, 12.584], [-2.6, -5.393, 12.598], [-3.855, -2.992, 12.818], [-0.697, -0.02, 14.022], [-4.469, 1.167, 14.013], [-5.755, -2.361, 14.044], [-3.192, -1.156, 14.024], [-1.926, -3.571, 14.032], [-4.486, -4.796, 14.077], [-2.59, 0.577, 15.528], [-1.316, -1.786, 15.516], [-5.1, -0.593, 15.513], [-3.849, -2.968, 15.493], [-2.58, -5.356, 15.524], [-6.371, -4.169, 15.519], [-4.472, -4.749, 16.964], [-0.697, -0.008, 16.965], [-4.474, 1.179, 16.967], [-3.216, -1.207, 16.965], [-1.964, -3.565, 16.961], [-5.73, -2.385, 16.965], [-2.586, 0.583, 18.404], [-1.315, -1.782, 18.401], [-5.104, -0.596, 18.398], [-3.854, -2.982, 18.425], [-2.58, -5.355, 18.402], [-6.368, -4.17, 18.416]]}, "structure_relaxed_in_r2scan": {"lattice_angstrom": [[-5.035, 3.561, 0.0], [-2.518, -7.121, 0.0], [2.597, -0.612, 35.177]], "species": ["Al", "Al", "Al", "Al", "Al", "Al", "Co", "Co", "Co", "Co", "Co", "Co", "Al", "O", "Al", "Al", "Al", "Al", "Al", "O", "O", "O", "O", "O", "O", "O", "O", "O", "C", "C", "C", "C", "C", "C", "C", "C", "C", "C", "C", "C", "C", "C", "C", "C", "C", "C", "C", "C", "C", "C", "C", "C", "C", "C", "C", "C", "C", "C", "C", "C", "C", "C", "C", "C", "C", "C", "C", "C", "C", "C", "C", "C", "C", "C", "C", "C", "C", "C", "C", "C", "C", "C", "C", "C", "C", "C", "C", "C", "C", "C", "C", "C", "C", "C", "C", "C", "C", "C", "C", "C", "C", "C", "C", "C", "C", "C", "C", "C", "C", "C", "C", "C", "C", "C", "C", "C", "C", "C", "C", "C", "C", "C", "C", "C", "C", "C", "C", "C", "C", "C", "C", "C", "C", "C", "C", "C", "C", "C", "C", "C", "C", "C", "C", "C", "C", "C", "C", "C", "C", "C", "C", "C", "C", "C", "C", "C", "C", "C", "C", "C", "C", "C", "C", "C", "C", "C", "C", "C", "C", "C", "C", "C", "C", "C", "C", "C", "C", "C", "O", "O", "O", "O", "O", "O", "O", "O", "O", "Al", "Al", "Al", "Al", "Al", "O", "Al", "Co", "Co", "Co", "Co", "Co", "Co", "Al", "Al", "Al", "Al", "Al", "Al", "Co", "Co", "Co", "Co", "Co", "Co", "Al", "Al", "Al", "Al", "Al", "Al", "Co", "Co", "Co", "Co", "Co", "Co"], "cartesian_positions_angstrom": [[-4.455, -3.024, -15.315], [-5.758, -0.62, -15.273], [-1.966, -1.849, -15.198], [-3.241, -5.414, -15.244], [-4.502, 2.856, -15.245], [-3.209, 0.53, -15.214], [-6.337, -2.443, -14.056], [-3.864, -1.234, -13.83], [-2.7, -3.599, -13.751], [-5.064, -4.774, -13.825], [-1.319, -0.078, -13.709], [-5.094, 1.074, -13.786], [-2.831, -5.629, -12.112], [-5.992, -2.289, -12.268], [-2.541, -1.811, -11.958], [-4.667, -3.429, -11.799], [-5.794, -0.425, -12.059], [-2.96, 0.745, -12.042], [-5.071, 2.404, -11.906], [-1.179, -2.178, -10.816], [-3.569, -2.53, -10.628], [-4.181, -5.286, -10.962], [-3.881, 1.63, -10.799], [-4.897, -0.486, -10.618], [-2.574, -0.378, -10.712], [-2.186, -4.333, -10.915], [-2.707, -7.107, -10.542], [-5.592, -3.212, -10.134], [-3.883, -5.138, -9.568], [-4.98, -1.033, -9.425], [-1.243, -1.728, -9.466], [-2.404, -4.649, -9.598], [-3.721, -1.863, -9.395], [-2.531, -0.915, -9.449], [-3.836, 1.929, -9.442], [-5.098, 2.79, -9.388], [-5.163, -4.273, -9.264], [-6.163, -1.969, -9.293], [-1.235, -2.705, -8.261], [-3.803, 0.893, -8.254], [-5.022, -0.027, -8.221], [-3.829, -6.183, -8.245], [-2.537, 0.031, -8.242], [-2.458, -3.607, -8.249], [-3.732, -2.731, -8.167], [-2.558, -7.063, -8.15], [-6.287, -2.683, -8.036], [-5.04, -3.553, -8.018], [-1.26, -1.789, -6.961], [-3.791, 1.783, -6.943], [-2.516, -0.886, -6.954], [-5.06, 2.677, -6.927], [-3.784, -5.328, -6.939], [-2.503, -4.455, -6.941], [-5.021, -0.892, -6.93], [-3.753, -1.791, -6.928], [-5.036, -4.46, -6.856], [-6.292, -1.766, -6.867], [-1.26, -2.674, -5.686], [-3.782, 0.89, -5.68], [-2.514, 0.004, -5.685], [-3.769, -2.672, -5.659], [-5.029, -0.001, -5.676], [-0.005, -0.004, -5.659], [-3.773, -6.231, -5.675], [-2.515, -3.56, -5.674], [-6.296, -2.667, -5.634], [-5.038, -3.563, -5.625], [-1.259, -1.784, -4.416], [-3.774, -1.778, -4.406], [-3.776, 1.779, -4.41], [-5.039, 2.668, -4.406], [-6.296, -1.78, -4.393], [-5.037, -0.887, -4.409], [-2.516, -0.889, -4.415], [-5.034, -4.451, -4.39], [-3.776, -5.34, -4.407], [-2.518, -4.451, -4.407], [-2.518, 0.0, -3.147], [-3.777, -2.67, -3.147], [-5.036, -3.561, -3.147], [-3.777, 0.89, -3.147], [0.0, 0.0, -3.147], [-1.259, -2.67, -3.147], [-2.518, -3.561, -3.147], [-1.259, 0.89, -3.147], [-5.036, 0.0, -3.147], [-6.294, -2.67, -3.147], [-3.777, -5.341, -1.888], [-2.518, -0.89, -1.888], [-3.777, -1.78, -1.888], [-5.036, -4.451, -1.888], [-6.294, -1.78, -1.888], [-5.036, 2.67, -1.888], [-1.259, -1.78, -1.888], [-2.518, -4.451, -1.888], [-3.777, 1.78, -1.888], [-5.036, -0.89, -1.888], [-2.518, -3.561, -0.629], [-1.259, 0.89, -0.629], [-2.518, 0.0, -0.629], [-3.777, -2.67, -0.629], [-5.036, 0.0, -0.629], [-6.294, -2.67, -0.629], [0.0, 0.0, -0.629], [-1.259, -2.67, -0.629], [-5.036, -3.561, -0.629], [-3.777, 0.89, -0.629], [-1.259, -1.78, 0.629], [-2.518, -4.451, 0.629], [-3.777, -5.341, 0.629], [-2.518, -0.89, 0.629], [-3.777, 1.78, 0.629], [-5.036, -0.89, 0.629], [-6.294, -1.78, 0.629], [-5.036, 2.67, 0.629], [-3.777, -1.78, 0.629], [-5.036, -4.451, 0.629], [0.0, 0.0, 1.888], [-1.259, -2.67, 1.888], [-2.518, -3.561, 1.888], [-1.259, 0.89, 1.888], [-5.036, -3.561, 1.888], [-3.777, 0.89, 1.888], [-5.036, 0.0, 1.888], [-6.294, -2.67, 1.888], [-2.518, 0.0, 1.888], [-3.777, -2.67, 1.888], [-6.294, -1.78, 3.147], [-5.036, 2.67, 3.147], [-1.259, -1.78, 3.147], [-2.518, -4.451, 3.147], [-3.777, -1.78, 3.147], [-5.036, -4.451, 3.147], [-3.777, 1.78, 3.147], [-5.036, -0.89, 3.147], [-3.777, -5.341, 3.147], [-2.518, -0.89, 3.147], [-1.254, -2.668, 4.38], [-2.523, -3.566, 4.375], [-5.035, 0.0, 4.401], [-3.777, -2.667, 4.394], [-5.036, -3.562, 4.416], [-3.773, 0.893, 4.414], [-1.27, 0.887, 4.423], [-6.291, -2.674, 4.423], [-2.518, -0.0, 4.422], [-7.546, -3.556, 4.425], [-2.528, -4.467, 5.603], [-1.244, -1.77, 5.623], [-3.778, -1.767, 5.643], [-5.03, -0.902, 5.653], [-5.049, -4.437, 5.698], [-6.306, -1.776, 5.686], [-3.791, -5.35, 5.693], [-3.76, 1.771, 5.691], [-2.503, -0.896, 5.689], [-5.022, 2.679, 5.697], [-2.547, -3.553, 6.751], [-1.232, -2.688, 6.792], [-3.78, -2.662, 6.839], [-5.022, -0.004, 6.872], [-5.072, -3.499, 6.984], [-3.738, 0.843, 6.958], [-1.272, 0.87, 7.012], [-6.342, -2.612, 7.029], [-2.478, -0.053, 7.016], [0.005, 0.011, 7.025], [-2.716, -4.296, 7.998], [-1.083, -1.94, 8.062], [-3.723, 1.736, 8.191], [-3.843, -5.258, 8.205], [-5.092, -4.409, 8.219], [-3.443, -2.076, 8.174], [-5.342, -0.619, 8.208], [-4.975, 2.555, 8.223], [-6.51, -1.497, 8.266], [-2.318, -1.147, 8.3], [-4.429, -1.409, 8.891], [-3.008, -3.226, 8.867], [-5.796, 0.53, 9.006], [-3.595, 1.017, 9.34], [-5.158, -3.78, 9.477], [-3.747, -5.722, 9.512], [-4.965, 2.93, 9.557], [-6.554, -1.651, 9.671], [-2.307, -0.913, 9.678], [-1.046, -0.026, 10.748], [-1.65, -3.726, 10.93], [-4.374, 1.336, 10.928], [-4.387, -4.734, 10.919], [-5.926, -2.712, 10.922], [-3.361, -3.144, 11.012], [-3.269, -1.305, 11.179], [-5.054, -0.678, 12.501], [-2.518, 0.554, 12.528], [-1.215, -1.846, 12.566], [-6.265, -4.235, 12.599], [-2.549, -5.476, 12.605], [-3.772, -3.072, 12.827], [-0.635, -0.094, 14.041], [-4.405, 1.096, 14.026], [-5.687, -2.448, 14.056], [-3.125, -1.232, 14.044], [-1.861, -3.657, 14.047], [-4.422, -4.869, 14.086], [-2.525, 0.503, 15.537], [-1.253, -1.864, 15.52], [-5.035, -0.673, 15.518], [-3.782, -3.048, 15.519], [-2.518, -5.435, 15.536], [-6.307, -4.246, 15.528], [-4.412, -4.83, 16.992], [-0.632, -0.088, 16.991], [-4.409, 1.102, 16.994], [-3.146, -1.279, 16.991], [-1.893, -3.643, 16.987], [-5.666, -2.464, 16.99], [-2.518, 0.507, 18.43], [-1.251, -1.854, 18.425], [-5.036, -0.674, 18.423], [-3.789, -3.058, 18.435], [-2.516, -5.439, 18.426], [-6.306, -4.25, 18.448]]}}], "notes_on_the_results": {"notes": ["in cell 1 some or most of the terminating atoms have left the carbon, so the face is no longer as it's named", "the search could add or remove atoms at the chemical potentials given, as if from a reservoir, and the interface energy includes what that gained; had the two crystals been their only source, with pure elements left over, the same cells would give −3.19 J/m², or less if those elements reacted in turn"]}, "run_times": ["structure search with the learned potential PET-MAD, 2 runs (184 to 224 atoms): 1,168 to 1,534 s each on 16 vCPUs (AMD EPYC).", "r²SCAN relaxation in our DFT code (224 atoms): 492 s on 16 vCPUs (Intel Xeon).", "r²SCAN single point in our DFT code (224 atoms): 967 s on 16 vCPUs (Intel Xeon)."]}